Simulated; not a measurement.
{"formula": "Na2CaUF8", "space_group": "I-4m2", "property": "refractive index and optical absorption", "method": {"name": "r²SCAN+U by independent particles, moved to HSE06's gap, without excitons, local fields, phonons or spin–orbit coupling", "program": "dft", "known_error": "We have no test on magnets, and in our tests on 54 other crystals with direct gaps over 1.2 eV, it missed the refractive index measured below the gap by 3% on average."}, "notes": ["In a magnet one shift for all transitions is crude, and those within an ion's own shell, which colour many such crystals, are missing. Its magnetic order, with its orbitals, has less symmetry than the given structure, and so adds to any difference between polarisations. Domains, or warmth, would average that part out. With uranium, spin–orbit coupling could lower the edge by anything from almost nothing to about 1.2 eV, and no value from this spectrum is corrected for that. If p, d or f levels of uranium form a band edge, spin–orbit coupling mixes them, which can brighten a weak or forbidden transition, though not one that parity forbids, and can shrink the spread between polarisations. r²SCAN+U misplaces the f levels of uranium, so the transitions from or to them are unreliable.", "Spin–orbit coupling, which is left out, splits a partly filled f shell, and may change the gap and this spectrum markedly.", "The onsets share the error of HSE06's gap. We have no test on such magnets, and in our tests on four magnetic dioxides of actinides HSE06 missed the measured gap by 0.3 eV on average.", "Coordinates of k are in the reciprocal axes of the conventional cell.", "The remaining notes are on the crystal's structure and ground state.", "The ground state's moments on uranium are the spins alone, without the orbital moments that spin–orbit coupling brings. The real moments on uranium, and their order, may be quite different, or they may vanish.", "An order of f orbitals can distort a crystal far more here than it really does.", "In our tests on UO₂, CeO₂ and CeF₃, the gap in r²SCAN+U was about 1 to 3 eV too narrow (against the measured gaps in Chen and Kaltsoyannis, J. Phys. Chem. C 126, 11426, 2022; Lukens et al., Chemical Science, 2023; and Itoh et al., Journal of Luminescence, 2009).", "With spin–orbit coupling a gap in r²SCAN+U is usually too narrow, so it needn't be nearer the real one than the gap without.", "r²SCAN+U can choose the wrong magnetic order, or give one to a crystal that really has none."], "caution": "The crystal's structure or ground state is in some doubt; see the notes after the results.", "values": {"refractive_index_at_long_wavelengths": 1.49, "electronic_permittivity": 2.22, "refractive_index_at_589_nm": 1.5, "refractive_index_at_589_nm_by_polarisation": {"across c": 1.49, "along c": 1.5}, "birefringence_at_long_wavelengths": 0.014, "birefringence_at_589_nm": 0.015, "abbe_number": 77, "onset_of_direct_absorption_at_1_per_μm_eV": 6.7, "onset_above_band_gap_eV": 3.18, "onset_of_direct_absorption_at_10_per_μm_eV": 6.86, "direct_absorption_at_589_nm_per_μm": 0, "efficiency_of_an_ideal_solar_cell_0.5_μm_thick_by_direct_absorption_percent": 0.1}, "structure": {"cell": {"a": 5.473, "c": 10.9}, "sites": [["Na", "2a", 0, 0, 0], ["Na", "2c", 0, 0.5, 0.25], ["Ca", "2b", 0, 0, 0.5], ["U", "2d", 0, 0.5, 0.75], ["F", "16j", 0.2363, 0.2551, 0.6275]], "relaxed_in": "r²SCAN+U (U = 1 eV on uranium)", "starting_structure": "a calculated one from the Alexandria database"}, "ground_state": {"method": "r²SCAN+U", "program": "dft", "energy_above_hull_meV_per_atom": 9, "magnetic_order": "ferromagnetic", "kind_of_order_is_decided_in_this_method": false}, "notes_on_the_results": {"notes": ["Every transition is moved up by 1.60 eV, which makes the least direct gap 3.53 eV, as in HSE06. That is also its band gap, to within 0.02 eV.", "The transition across r²SCAN+U's least direct gap, at the zone-boundary point k = (0.5, 0, 0.5), is forbidden or nearly so: its Kane energy 2|p|²/m is under 0.01 eV. No transition at that point up to 3.0 eV higher has a mean Kane energy of 1 eV.", "Direct absorption that is under 1 per μm, but can still matter in a thick piece, begins at the least direct gap of 3.53 eV.", "Some polarisation reaches 1 per μm at 6.66 eV, and at 7.03 eV all of them do, a spread of 0.37 eV. By axis, it is first reached at 6.73 eV across c and 6.66 eV along c.", "Up to 11 eV, the mean ε₂, smoothed by 0.1 eV, has a peak of 0.64 at 7.2 eV.", "The remaining notes are on the crystal's structure and ground state.", "The magnetic order is undecided, since the lowest states are too close to rank with confidence.", "An order of the f orbitals strains the crystal by up to 1.1% and shifts atoms by up to 0.03 Å, which is averaged out in the structure that is given."]}, "run_times": {"this_property": ["HSE06 single point with band energies, 2 runs (12 atoms, 50 k-points, bands at 5 k-points, spin-polarised): 2.2 to 4.3 min each on 16 vCPUs (AMD EPYC).", "PBEsol+U single point, 2 runs (12 atoms, 16 k-points, spin-polarised): 9 to 14 s each on 4 vCPUs (Intel Xeon).", "PBEsol+U search for the lowest filling of the orbitals (12 atoms, 16 k-points, spin-polarised, light settings): 31 s on 4 vCPUs (Intel Xeon).", "r²SCAN+U single point with independent-particle optics, 2 runs (12 atoms, 240 k-points, spin-polarised): 51 s (1 k-point for the optics, 35 empty bands) and 3.4 min (53 empty bands, k·p interpolation between the k-points) on 16 vCPUs (AMD EPYC).", "Together these used 2.9 vCPU-hours."]}}